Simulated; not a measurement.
{"formula": "Rb3NaRu2O8", "space_group": "P-3m1", "property": "Bader charges", "method": {"name": "r²SCAN, with Bader's analysis of the density", "program": "our DFT code", "known_error": "In our tests on over 100 crystals, our DFT code's and VASP's mean charges of an element differed by 0.01 e in the median, and by about 0.3 e at most, in perchlorates, where our DFT code's match a calculation with all the electrons."}, "notes": ["Sites are numbered by element in the order of the structure's list, and are given only where an element's atoms differ by 0.05 e or more.", "A Bader charge is not an oxidation state: in a salt it's usually smaller, and in an alloy it also counts how the atoms share the space.", "Our own script averages the atoms' charges, and gives any maximum of the density on a bond between two like atoms of a non-metal or metalloid to those atoms.", "The remaining notes are on the crystal's structure and ground state.", "r²SCAN can choose the wrong magnetic order, or give one to a crystal that really has none."], "caution": "The crystal's structure or ground state is in some doubt; see the notes after the results.", "structure": {"cell": {"a": 6.053, "c": 7.913}, "sites": [["Rb", "1a", 0, 0, 0], ["Rb", "2d", "1/3", "2/3", 0.3469], ["Na", "1b", 0, 0, 0.5], ["Ru", "2d", "1/3", "2/3", 0.7821], ["O", "2d", "1/3", "2/3", 1.0025], ["O", "6i", 0.1771, 0.8229, 0.6935]], "relaxed_in": "r²SCAN", "starting_structure": "a calculated one from the Materials Project"}, "values": {"mean_charges_e": {"Rb": 0.88, "Na": 0.9, "Ru": 2.06, "O": -0.96}, "charges_of_unlike_sites_e": {"O1": -0.91, "O2": -0.97}, "mean_basin_volumes_Å3": {"Rb": 25.0, "Na": 8.5, "Ru": 12.6, "O": 17.8}}, "ground_state": {"method": "r²SCAN", "program": "our DFT code", "energy_above_hull_meV_per_atom": 1, "magnetic_order": "antiferromagnetic"}, "notes_on_the_results": {"notes": ["The remaining notes are on the crystal's structure and ground state.", "Without a U, the gap in r²SCAN of a compound with moments on an open d shell can be several times too narrow.", "The ground state leaves out spin–orbit coupling, which is strong on Ru, and can change or remove the moments, and with them the order and any gap."]}, "run_times": {"this_property": ["Our DFT code, r²SCAN single point with Bader charges (28 atoms, 72 k-points, spin-polarised): 40 s on 16 vCPUs (AMD EPYC)."]}}